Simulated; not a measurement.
{"material": "Sc in Ru", "family": "solutes and basal stacking faults in ruthenium and titanium", "design": {"metal": "Ru", "solute": "Sc"}, "subject": "A solute's effect on the basal stacking fault I₂ of an hcp metal", "method": "The DFT code: r²SCAN with PAW at 420 eV and Gaussian smearing of 0.2 eV, extrapolated to none. Periodic stacks of six basal layers of four atoms, with and without the intrinsic fault I₂, have their atoms relaxed in a fixed cell, on a mesh of 17×17×6 k-points in Ru and 15×15×6 in Ti. A solute's volume comes from the stress in a crystal of 96 atoms, which the learned potential PET-OMat (for Ru) or PET-MAD (for Ti) relaxes first. V, Cr, Mn, Fe and Co are given a starting spin. If that potential finds that a rattle lowers any stack with the solute, all four start from its rattled minima, on a coarser mesh.", "check_against_measurements": {"summary": "No measured slope was found for any hcp metal, so the checks are on others. Five solutes' slopes in Cu and Ag were off by 60% of their size, and the ratio between two pure fcc metals' faults by about 30%. A sixth slope, of Mg in Al (Kritzinger 1967), whose measured change is within its own error, was missed by 36 mJ/m² for each at.%. The one hcp metal with a measured fault, Co, came out with the wrong sign (−75 mJ/m², against 27, Korner 1983), and so isn't offered.", "properties": {"slope of the stacking-fault energy": {"bar": "unchecked", "least_change_taken_as_resolved": "20 mJ/m² per at.%"}}}, "limits": "All is at 0 K. The solute takes the place of a metal atom and lies at random, so it doesn't gather at the fault, and whether it would dissolve or precipitate isn't tested. Each solute has six images of itself two bond lengths away in its layer, with their spins parallel, and the slope is that between 0 and 4.2 at.%. A solute with spin starts from one state in each cell, and no lower one is sought.", "values": [{"property": "volume that one dissolved atom adds", "value": 4.903, "unit": "Å³"}, {"property": "stacking-fault energy of the pure metal", "value": 702.062, "unit": "mJ/m²"}, {"property": "slope of the stacking-fault energy", "value": -36.652, "unit": "mJ/m² per at.%"}], "report": "Ru is hcp here, with a = 2.704 Å, c = 4.262 Å and a bulk modulus of 339 GPa.\nIn the grain, Sc (in place of one Ru, 12 neighbours at 2.70–2.75 Å and the next at 3.77) changes the volume by +4.90 Å³, or +36% of one Ru atom's. The learned potential PET-OMat relaxed that cell, and r²SCAN relaxed it further.\nAt 0 K, the intrinsic stacking fault of pure Ru costs 702.1 mJ/m². With Sc as a quarter of the first, second or third layer from the fault, it costs 395.8, 560.2 or 692.0. Their mean, 549.3, stands for a random solution of 4.2 at.%, at that solution's own volume, so each at.% changes the fault's energy by -36.65 mJ/m².", "cells": [{"cell": "clean grain", "k_mesh": [5, 5, 5], "energy_eV": -565507.420461315, "stress_GPa": [[-0.1759, 0.0, -0.0], [0.0, -0.1759, -0.0], [-0.0, -0.0, -0.1115]], "total_site_moment_bohr_magnetons": 0.0, "start_made_by": "the ideal lattice", "start_angstrom": {"symbols": ["Ru", "Ru", "Ru", "Ru", "Ru", "Ru", "Ru", "Ru", "Ru", "Ru", "Ru", "Ru", "Ru", "Ru", "Ru", "Ru", "Ru", "Ru", "Ru", "Ru", "Ru", "Ru", "Ru", "Ru", "Ru", "Ru", "Ru", "Ru", "Ru", "Ru", "Ru", "Ru", "Ru", "Ru", "Ru", "Ru", "Ru", "Ru", "Ru", "Ru", "Ru", "Ru", "Ru", "Ru", "Ru", "Ru", "Ru", "Ru", "Ru", "Ru", "Ru", "Ru", "Ru", "Ru", "Ru", "Ru", "Ru", "Ru", "Ru", "Ru", "Ru", "Ru", "Ru", "Ru", "Ru", "Ru", "Ru", "Ru", "Ru", "Ru", "Ru", "Ru", "Ru", "Ru", "Ru", "Ru", "Ru", "Ru", "Ru", "Ru", "Ru", "Ru", "Ru", "Ru", "Ru", "Ru", "Ru", "Ru", "Ru", "Ru", "Ru", "Ru", "Ru", "Ru", "Ru", "Ru"], "cell": [[10.8148, 0.0, 0.0], [-5.4074, 9.365892, 0.0], [0.0, 0.0, 12.7848]], "positions": [[0.0, 0.0, 0.0], [0.0, 1.560982, 2.1308], [0.0, 0.0, 4.2616], [0.0, 1.560982, 6.3924], [0.0, 0.0, 8.5232], [0.0, 1.560982, 10.654], [-1.35185, 2.341473, 0.0], [-1.35185, 3.902455, 2.1308], [-1.35185, 2.341473, 4.2616], [-1.35185, 3.902455, 6.3924], [-1.35185, 2.341473, 8.5232], [-1.35185, 3.902455, 10.654], [-2.7037, 4.682946, 0.0], [-2.7037, 6.243928, 2.1308], [-2.7037, 4.682946, 4.2616], [-2.7037, 6.243928, 6.3924], [-2.7037, 4.682946, 8.5232], [-2.7037, 6.243928, 10.654], [-4.05555, 7.024419, 0.0], [-4.05555, 8.585401, 2.1308], [-4.05555, 7.024419, 4.2616], [-4.05555, 8.585401, 6.3924], [-4.05555, 7.024419, 8.5232], [-4.05555, 8.585401, 10.654], [2.7037, 0.0, 0.0], [2.7037, 1.560982, 2.1308], [2.7037, 0.0, 4.2616], [2.7037, 1.560982, 6.3924], [2.7037, 0.0, 8.5232], [2.7037, 1.560982, 10.654], [1.35185, 2.341473, 0.0], [1.35185, 3.902455, 2.1308], [1.35185, 2.341473, 4.2616], [1.35185, 3.902455, 6.3924], [1.35185, 2.341473, 8.5232], [1.35185, 3.902455, 10.654], [0.0, 4.682946, 0.0], [0.0, 6.243928, 2.1308], [0.0, 4.682946, 4.2616], [0.0, 6.243928, 6.3924], [0.0, 4.682946, 8.5232], [0.0, 6.243928, 10.654], [-1.35185, 7.024419, 0.0], [-1.35185, 8.585401, 2.1308], [-1.35185, 7.024419, 4.2616], [-1.35185, 8.585401, 6.3924], [-1.35185, 7.024419, 8.5232], [-1.35185, 8.585401, 10.654], [5.4074, 0.0, 0.0], [5.4074, 1.560982, 2.1308], [5.4074, 0.0, 4.2616], [5.4074, 1.560982, 6.3924], [5.4074, 0.0, 8.5232], [5.4074, 1.560982, 10.654], [4.05555, 2.341473, 0.0], [4.05555, 3.902455, 2.1308], [4.05555, 2.341473, 4.2616], [4.05555, 3.902455, 6.3924], [4.05555, 2.341473, 8.5232], [4.05555, 3.902455, 10.654], [2.7037, 4.682946, 0.0], [2.7037, 6.243928, 2.1308], [2.7037, 4.682946, 4.2616], [2.7037, 6.243928, 6.3924], [2.7037, 4.682946, 8.5232], [2.7037, 6.243928, 10.654], [1.35185, 7.024419, 0.0], [1.35185, 8.585401, 2.1308], [1.35185, 7.024419, 4.2616], [1.35185, 8.585401, 6.3924], [1.35185, 7.024419, 8.5232], [1.35185, 8.585401, 10.654], [8.1111, 0.0, 0.0], [8.1111, 1.560982, 2.1308], [8.1111, 0.0, 4.2616], [8.1111, 1.560982, 6.3924], [8.1111, 0.0, 8.5232], [8.1111, 1.560982, 10.654], [6.75925, 2.341473, 0.0], [6.75925, 3.902455, 2.1308], [6.75925, 2.341473, 4.2616], [6.75925, 3.902455, 6.3924], [6.75925, 2.341473, 8.5232], [6.75925, 3.902455, 10.654], [5.4074, 4.682946, 0.0], [5.4074, 6.243928, 2.1308], [5.4074, 4.682946, 4.2616], [5.4074, 6.243928, 6.3924], [5.4074, 4.682946, 8.5232], [5.4074, 6.243928, 10.654], [4.05555, 7.024419, 0.0], [4.05555, 8.585401, 2.1308], [4.05555, 7.024419, 4.2616], [4.05555, 8.585401, 6.3924], [4.05555, 7.024419, 8.5232], [4.05555, 8.585401, 10.654]]}, "relaxed_by_dft_angstrom": {"symbols": ["Ru", "Ru", "Ru", "Ru", "Ru", "Ru", "Ru", "Ru", "Ru", "Ru", "Ru", "Ru", "Ru", "Ru", "Ru", "Ru", "Ru", "Ru", "Ru", "Ru", "Ru", "Ru", "Ru", "Ru", "Ru", "Ru", "Ru", "Ru", "Ru", "Ru", "Ru", "Ru", "Ru", "Ru", "Ru", "Ru", "Ru", "Ru", "Ru", "Ru", "Ru", "Ru", "Ru", "Ru", "Ru", "Ru", "Ru", "Ru", "Ru", "Ru", "Ru", "Ru", "Ru", "Ru", "Ru", "Ru", "Ru", "Ru", "Ru", "Ru", "Ru", "Ru", "Ru", "Ru", "Ru", "Ru", "Ru", "Ru", "Ru", "Ru", "Ru", "Ru", "Ru", "Ru", "Ru", "Ru", "Ru", "Ru", "Ru", "Ru", "Ru", "Ru", "Ru", "Ru", "Ru", "Ru", "Ru", "Ru", "Ru", "Ru", "Ru", "Ru", "Ru", "Ru", "Ru", "Ru"], "cell": [[10.8148, 0.0, 0.0], [-5.4074, 9.365892, 0.0], [0.0, 0.0, 12.7848]], "positions": [[-0.0, -0.0, -0.0], [0.0, 1.560982, 2.1308], [-0.0, -0.0, 4.2616], [0.0, 1.560982, 6.3924], [-0.0, -0.0, 8.5232], [0.0, 1.560982, 10.654], [-1.35185, 2.341473, -0.0], [-1.35185, 3.902455, 2.1308], [-1.35185, 2.341473, 4.2616], [-1.35185, 3.902455, 6.3924], [-1.35185, 2.341473, 8.5232], [-1.35185, 3.902455, 10.654], [-2.7037, 4.682946, -0.0], [-2.7037, 6.243928, 2.1308], [-2.7037, 4.682946, 4.2616], [-2.7037, 6.243928, 6.3924], [-2.7037, 4.682946, 8.5232], [-2.7037, 6.243928, 10.654], [-4.05555, 7.024419, -0.0], [-4.05555, 8.585401, 2.1308], [-4.05555, 7.024419, 4.2616], [-4.05555, 8.585401, 6.3924], [-4.05555, 7.024419, 8.5232], [-4.05555, 8.585401, 10.654], [2.7037, -0.0, -0.0], [2.7037, 1.560982, 2.1308], [2.7037, -0.0, 4.2616], [2.7037, 1.560982, 6.3924], [2.7037, -0.0, 8.5232], [2.7037, 1.560982, 10.654], [1.35185, 2.341473, -0.0], [1.35185, 3.902455, 2.1308], [1.35185, 2.341473, 4.2616], [1.35185, 3.902455, 6.3924], [1.35185, 2.341473, 8.5232], [1.35185, 3.902455, 10.654], [-0.0, 4.682946, -0.0], [0.0, 6.243928, 2.1308], [-0.0, 4.682946, 4.2616], [0.0, 6.243928, 6.3924], [-0.0, 4.682946, 8.5232], [0.0, 6.243928, 10.654], [-1.35185, 7.024419, -0.0], [-1.35185, 8.585401, 2.1308], [-1.35185, 7.024419, 4.2616], [-1.35185, 8.585401, 6.3924], [-1.35185, 7.024419, 8.5232], [-1.35185, 8.585401, 10.654], [5.4074, -0.0, -0.0], [5.4074, 1.560982, 2.1308], [5.4074, -0.0, 4.2616], [5.4074, 1.560982, 6.3924], [5.4074, -0.0, 8.5232], [5.4074, 1.560982, 10.654], [4.05555, 2.341473, -0.0], [4.05555, 3.902455, 2.1308], [4.05555, 2.341473, 4.2616], [4.05555, 3.902455, 6.3924], [4.05555, 2.341473, 8.5232], [4.05555, 3.902455, 10.654], [2.7037, 4.682946, -0.0], [2.7037, 6.243928, 2.1308], [2.7037, 4.682946, 4.2616], [2.7037, 6.243928, 6.3924], [2.7037, 4.682946, 8.5232], [2.7037, 6.243928, 10.654], [1.35185, 7.024419, -0.0], [1.35185, 8.585401, 2.1308], [1.35185, 7.024419, 4.2616], [1.35185, 8.585401, 6.3924], [1.35185, 7.024419, 8.5232], [1.35185, 8.585401, 10.654], [8.1111, -0.0, -0.0], [8.1111, 1.560982, 2.1308], [8.1111, -0.0, 4.2616], [8.1111, 1.560982, 6.3924], [8.1111, -0.0, 8.5232], [8.1111, 1.560982, 10.654], [6.75925, 2.341473, -0.0], [6.75925, 3.902455, 2.1308], [6.75925, 2.341473, 4.2616], [6.75925, 3.902455, 6.3924], [6.75925, 2.341473, 8.5232], [6.75925, 3.902455, 10.654], [5.4074, 4.682946, -0.0], [5.4074, 6.243928, 2.1308], [5.4074, 4.682946, 4.2616], [5.4074, 6.243928, 6.3924], [5.4074, 4.682946, 8.5232], [5.4074, 6.243928, 10.654], [4.05555, 7.024419, -0.0], [4.05555, 8.585401, 2.1308], [4.05555, 7.024419, 4.2616], [4.05555, 8.585401, 6.3924], [4.05555, 7.024419, 8.5232], [4.05555, 8.585401, 10.654]]}}, {"cell": "grain with one Sc", "site": "in place of one Ru, 12 neighbours at 2.70–2.75 Å and the next at 3.77", "energy_from_the_grain_eV": 0.0, "k_mesh": [5, 5, 5], "energy_eV": -561757.6615412846, "stress_GPa": [[-1.2878, -0.0, -0.0], [-0.0, -1.2878, -0.0], [-0.0, -0.0, -1.7368]], "total_site_moment_bohr_magnetons": 0.0, "start_made_by": "relaxation in the learned potential PET-OMat", "start_angstrom": {"symbols": ["Sc", "Ru", "Ru", "Ru", "Ru", "Ru", "Ru", "Ru", "Ru", "Ru", "Ru", "Ru", "Ru", "Ru", "Ru", "Ru", "Ru", "Ru", "Ru", "Ru", "Ru", "Ru", "Ru", "Ru", "Ru", "Ru", "Ru", "Ru", "Ru", "Ru", "Ru", "Ru", "Ru", "Ru", "Ru", "Ru", "Ru", "Ru", "Ru", "Ru", "Ru", "Ru", "Ru", "Ru", "Ru", "Ru", "Ru", "Ru", "Ru", "Ru", "Ru", "Ru", "Ru", "Ru", "Ru", "Ru", "Ru", "Ru", "Ru", "Ru", "Ru", "Ru", "Ru", "Ru", "Ru", "Ru", "Ru", "Ru", "Ru", "Ru", "Ru", "Ru", "Ru", "Ru", "Ru", "Ru", "Ru", "Ru", "Ru", "Ru", "Ru", "Ru", "Ru", "Ru", "Ru", "Ru", "Ru", "Ru", "Ru", "Ru", "Ru", "Ru", "Ru", "Ru", "Ru", "Ru"], "cell": [[10.8148, 0.0, 0.0], [-5.4074, 9.365892, 0.0], [0.0, 0.0, 12.7848]], "positions": [[0.000944, 0.003897, 0.004883], [0.000944, 1.595902, 2.187661], [0.000944, 0.003897, 4.254515], [0.000944, 1.560864, 6.397283], [0.000944, 0.003897, 8.540051], [0.000944, 1.595902, 10.606905], [-1.383537, 2.388082, 0.004883], [-1.351815, 3.909412, 2.146279], [-1.360067, 2.348884, 4.281348], [-1.351144, 3.9106, 6.397283], [-1.360067, 2.348884, 8.513218], [-1.351815, 3.909412, 10.648287], [-2.69641, 4.690506, 0.004883], [-2.700559, 6.245507, 2.146279], [-2.704264, 4.685972, 4.269142], [-2.699195, 6.245494, 6.397283], [-2.704264, 4.685972, 8.525424], [-2.700559, 6.245507, 10.648287], [-4.033932, 6.9787, 0.004883], [-4.027739, 8.573786, 2.187661], [-4.056143, 7.018624, 4.281348], [-4.058082, 8.591305, 6.397283], [-4.056143, 7.018624, 8.513218], [-4.027739, 8.573786, 10.606905], [2.75795, 0.0108, 0.004883], [2.695969, 1.55987, 2.131708], [2.712268, 0.010074, 4.281348], [2.705608, 1.565435, 6.397283], [2.712268, 0.010074, 8.513218], [2.695969, 1.55987, 10.662858], [1.385426, 2.388082, 0.004883], [1.353703, 3.909412, 2.146279], [1.361956, 2.348884, 4.281348], [1.353032, 3.9106, 6.397283], [1.361956, 2.348884, 8.513218], [1.353703, 3.909412, 10.648287], [0.000944, 4.680551, 0.004883], [0.000944, 6.247825, 2.135022], [0.000944, 4.689068, 4.26815], [0.000944, 6.247825, 6.397283], [0.000944, 4.689068, 8.526416], [0.000944, 6.247825, 10.659544], [-1.356354, 7.031461, 0.004883], [-1.347801, 8.588554, 2.146279], [-1.348978, 7.027203, 4.26815], [-1.347107, 8.587379, 6.397283], [-1.348978, 7.027203, 8.526416], [-1.347801, 8.588554, 10.648287], [5.408344, -0.003431, 0.004883], [5.408344, 1.564289, 2.136659], [5.408344, 0.005638, 4.269142], [5.408344, 1.567461, 6.397283], [5.408344, 0.005638, 8.525424], [5.408344, 1.564289, 10.657907], [4.055364, 2.344717, 0.004883], [4.055984, 3.906646, 2.136659], [4.055219, 2.344634, 4.264417], [4.058731, 3.90506, 6.397283], [4.055219, 2.344634, 8.530149], [4.055984, 3.906646, 10.657907], [2.698298, 4.690506, 0.004883], [2.702448, 6.245507, 2.146279], [2.706153, 4.685972, 4.269142], [2.701084, 6.245494, 6.397283], [2.706153, 4.685972, 8.525424], [2.702448, 6.245507, 10.648287], [1.358243, 7.031461, 0.004883], [1.349689, 8.588554, 2.146279], [1.350867, 7.027203, 4.26815], [1.348995, 8.587379, 6.397283], [1.350867, 7.027203, 8.526416], [1.349689, 8.588554, 10.648287], [8.058738, 0.0108, 0.004883], [8.12072, 1.55987, 2.131708], [8.10442, 0.010074, 4.281348], [8.11108, 1.565435, 6.397283], [8.10442, 0.010074, 8.513218], [8.12072, 1.55987, 10.662858], [6.761324, 2.344717, 0.004883], [6.760704, 3.906646, 2.136659], [6.761469, 2.344634, 4.264417], [6.757957, 3.90506, 6.397283], [6.761469, 2.344634, 8.530149], [6.760704, 3.906646, 10.657907], [5.408344, 4.688147, 0.004883], [5.408344, 6.257842, 2.131708], [5.408344, 4.688314, 4.264417], [5.408344, 6.246712, 6.397283], [5.408344, 4.688314, 8.530149], [5.408344, 6.257842, 10.662858], [4.03582, 6.9787, 0.004883], [4.029627, 8.573786, 2.187661], [4.058032, 7.018624, 4.281348], [4.059971, 8.591305, 6.397283], [4.058032, 7.018624, 8.513218], [4.029627, 8.573786, 10.606905]]}, "relaxed_by_dft_angstrom": {"symbols": ["Sc", "Ru", "Ru", "Ru", "Ru", "Ru", "Ru", "Ru", "Ru", "Ru", "Ru", "Ru", "Ru", "Ru", "Ru", "Ru", "Ru", "Ru", "Ru", "Ru", "Ru", "Ru", "Ru", "Ru", "Ru", "Ru", "Ru", "Ru", "Ru", "Ru", "Ru", "Ru", "Ru", "Ru", "Ru", "Ru", "Ru", "Ru", "Ru", "Ru", "Ru", "Ru", "Ru", "Ru", "Ru", "Ru", "Ru", "Ru", "Ru", "Ru", "Ru", "Ru", "Ru", "Ru", "Ru", "Ru", "Ru", "Ru", "Ru", "Ru", "Ru", "Ru", "Ru", "Ru", "Ru", "Ru", "Ru", "Ru", "Ru", "Ru", "Ru", "Ru", "Ru", "Ru", "Ru", "Ru", "Ru", "Ru", "Ru", "Ru", "Ru", "Ru", "Ru", "Ru", "Ru", "Ru", "Ru", "Ru", "Ru", "Ru", "Ru", "Ru", "Ru", "Ru", "Ru", "Ru"], "cell": [[10.8148, 0.0, 0.0], [-5.4074, 9.365892, 0.0], [0.0, 0.0, 12.7848]], "positions": [[0.000944, 0.003897, 0.004883], [0.000944, 1.594892, 2.188855], [0.000944, 0.003897, 4.258548], [0.000944, 1.56497, 6.397283], [0.000944, 0.003897, 8.536018], [0.000944, 1.594892, 10.605711], [-1.381537, 2.385821, 0.004883], [-1.35203, 3.906523, 2.145923], [-1.36288, 2.349035, 4.280099], [-1.351619, 3.911468, 6.397283], [-1.36288, 2.349035, 8.514467], [-1.35203, 3.906523, 10.648643], [-2.695897, 4.690802, 0.004883], [-2.703169, 6.246765, 2.145923], [-2.704941, 4.685581, 4.270157], [-2.698682, 6.244649, 6.397283], [-2.704941, 4.685581, 8.524409], [-2.703169, 6.246765, 10.648643], [-4.034889, 6.981562, 0.004883], [-4.028614, 8.574291, 2.188855], [-4.057419, 7.016113, 4.280099], [-4.054527, 8.589252, 6.397283], [-4.057419, 7.016113, 8.514467], [-4.028614, 8.574291, 10.605711], [2.754992, 0.010198, 0.004883], [2.694665, 1.559117, 2.131303], [2.713805, 0.012434, 4.280099], [2.705245, 1.565226, 6.397283], [2.713805, 0.012434, 8.514467], [2.694665, 1.559117, 10.663263], [1.383425, 2.385821, 0.004883], [1.353918, 3.906523, 2.145923], [1.364768, 2.349035, 4.280099], [1.353507, 3.911468, 6.397283], [1.364768, 2.349035, 8.514467], [1.353918, 3.906523, 10.648643], [0.000944, 4.678086, 0.004883], [0.000944, 6.247825, 2.136603], [0.000944, 4.688454, 4.266676], [0.000944, 6.247825, 6.397283], [0.000944, 4.688454, 8.52789], [0.000944, 6.247825, 10.657963], [-1.358489, 7.032694, 0.004883], [-1.350195, 8.590185, 2.145923], [-1.34951, 7.02751, 4.266676], [-1.346119, 8.587357, 6.397283], [-1.34951, 7.02751, 8.52789], [-1.350195, 8.590185, 10.648643], [5.408344, -0.004023, 0.004883], [5.408344, 1.564644, 2.136629], [5.408344, 0.00642, 4.270157], [5.408344, 1.566547, 6.397283], [5.408344, 0.00642, 8.524409], [5.408344, 1.564644, 10.657937], [4.050041, 2.341644, 0.004883], [4.056291, 3.906469, 2.136629], [4.054773, 2.344376, 4.26381], [4.057939, 3.905517, 6.397283], [4.054773, 2.344376, 8.530756], [4.056291, 3.906469, 10.657937], [2.697786, 4.690802, 0.004883], [2.705058, 6.246765, 2.145923], [2.706829, 4.685581, 4.270157], [2.70057, 6.244649, 6.397283], [2.706829, 4.685581, 8.524409], [2.705058, 6.246765, 10.648643], [1.360378, 7.032694, 0.004883], [1.352084, 8.590185, 2.145923], [1.351399, 7.02751, 4.266676], [1.348007, 8.587357, 6.397283], [1.351399, 7.02751, 8.52789], [1.352084, 8.590185, 10.648643], [8.061696, 0.010198, 0.004883], [8.122023, 1.559117, 2.131303], [8.102883, 0.012434, 4.280099], [8.111443, 1.565226, 6.397283], [8.102883, 0.012434, 8.514467], [8.122023, 1.559117, 10.663263], [6.766648, 2.341644, 0.004883], [6.760398, 3.906469, 2.136629], [6.761915, 2.344376, 4.26381], [6.758749, 3.905517, 6.397283], [6.761915, 2.344376, 8.530756], [6.760398, 3.906469, 10.657937], [5.408344, 4.694295, 0.004883], [5.408344, 6.259347, 2.131303], [5.408344, 4.68883, 4.26381], [5.408344, 6.247131, 6.397283], [5.408344, 4.68883, 8.530756], [5.408344, 6.259347, 10.663263], [4.036777, 6.981562, 0.004883], [4.030502, 8.574291, 2.188855], [4.059307, 7.016113, 4.280099], [4.056415, 8.589252, 6.397283], [4.059307, 7.016113, 8.514467], [4.030502, 8.574291, 10.605711]]}}, {"cell": "close-packed stack, pure, with no fault", "k_mesh": [17, 17, 6], "energy_eV": -141376.86864928063, "stress_GPa": [[-0.0061, -0.0, -0.0], [-0.0, -0.0061, 0.0], [-0.0, 0.0, -0.0593]], "total_site_moment_bohr_magnetons": 0.0, "start_made_by": "the ideal lattice", "start_angstrom": {"symbols": ["Ru", "Ru", "Ru", "Ru", "Ru", "Ru", "Ru", "Ru", "Ru", "Ru", "Ru", "Ru", "Ru", "Ru", "Ru", "Ru", "Ru", "Ru", "Ru", "Ru", "Ru", "Ru", "Ru", "Ru"], "cell": [[5.408, 0.0, 0.0], [2.704, 4.683465, 0.0], [0.0, 0.0, 12.786]], "positions": [[0.0, 0.0, 0.0], [6.76, 3.902888, 2.131], [1.352, 2.341733, 0.0], [5.408, 1.561155, 2.131], [2.704, 0.0, 0.0], [4.056, 3.902888, 2.131], [4.056, 2.341733, 0.0], [2.704, 1.561155, 2.131], [0.0, 0.0, 4.262], [6.76, 3.902888, 6.393], [1.352, 2.341733, 4.262], [5.408, 1.561155, 6.393], [2.704, 0.0, 4.262], [4.056, 3.902888, 6.393], [4.056, 2.341733, 4.262], [2.704, 1.561155, 6.393], [0.0, 0.0, 8.524], [6.76, 3.902888, 10.655], [1.352, 2.341733, 8.524], [5.408, 1.561155, 10.655], [2.704, 0.0, 8.524], [4.056, 3.902888, 10.655], [4.056, 2.341733, 8.524], [2.704, 1.561155, 10.655]]}, "relaxed_by_dft_angstrom": {"symbols": ["Ru", "Ru", "Ru", "Ru", "Ru", "Ru", "Ru", "Ru", "Ru", "Ru", "Ru", "Ru", "Ru", "Ru", "Ru", "Ru", "Ru", "Ru", "Ru", "Ru", "Ru", "Ru", "Ru", "Ru"], "cell": [[5.408, 0.0, 0.0], [2.704, 4.683465, 0.0], [0.0, 0.0, 12.786]], "positions": [[-0.0, 0.0, -0.0], [6.76, 3.902888, 2.131], [1.352, 2.341733, -0.0], [5.408, 1.561155, 2.131], [2.704, 0.0, -0.0], [4.056, 3.902888, 2.131], [4.056, 2.341733, -0.0], [2.704, 1.561155, 2.131], [-0.0, 0.0, 4.262], [6.76, 3.902888, 6.393], [1.352, 2.341733, 4.262], [5.408, 1.561155, 6.393], [2.704, 0.0, 4.262], [4.056, 3.902888, 6.393], [4.056, 2.341733, 4.262], [2.704, 1.561155, 6.393], [-0.0, 0.0, 8.524], [6.76, 3.902888, 10.655], [1.352, 2.341733, 8.524], [5.408, 1.561155, 10.655], [2.704, 0.0, 8.524], [4.056, 3.902888, 10.655], [4.056, 2.341733, 8.524], [2.704, 1.561155, 10.655]]}}, {"cell": "close-packed stack, pure, with a fault", "k_mesh": [17, 17, 6], "energy_eV": -141375.7587891387, "stress_GPa": [[0.8181, -0.0008, 0.0001], [-0.0008, 0.8171, -0.0001], [0.0001, -0.0001, -4.6224]], "total_site_moment_bohr_magnetons": 0.0, "start_made_by": "the ideal lattice", "start_angstrom": {"symbols": ["Ru", "Ru", "Ru", "Ru", "Ru", "Ru", "Ru", "Ru", "Ru", "Ru", "Ru", "Ru", "Ru", "Ru", "Ru", "Ru", "Ru", "Ru", "Ru", "Ru", "Ru", "Ru", "Ru", "Ru"], "cell": [[5.408, 0.0, 0.0], [2.704, 4.683465, 0.0], [-1.352, 0.780578, 12.786]], "positions": [[0.0, 0.0, 0.0], [6.76, 3.902888, 2.131], [1.352, 2.341733, 0.0], [5.408, 1.561155, 2.131], [2.704, 0.0, 0.0], [4.056, 3.902888, 2.131], [4.056, 2.341733, 0.0], [2.704, 1.561155, 2.131], [2.704, 4.683465, 4.262], [1.352, 3.902888, 6.393], [1.352, 2.341733, 4.262], [0.0, 1.561155, 6.393], [5.408, 4.683465, 4.262], [4.056, 3.902888, 6.393], [4.056, 2.341733, 4.262], [2.704, 1.561155, 6.393], [2.704, 4.683465, 8.524], [1.352, 3.902888, 10.655], [1.352, 2.341733, 8.524], [0.0, 1.561155, 10.655], [5.408, 4.683465, 8.524], [4.056, 3.902888, 10.655], [4.056, 2.341733, 8.524], [2.704, 1.561155, 10.655]]}, "relaxed_by_dft_angstrom": {"symbols": ["Ru", "Ru", "Ru", "Ru", "Ru", "Ru", "Ru", "Ru", "Ru", "Ru", "Ru", "Ru", "Ru", "Ru", "Ru", "Ru", "Ru", "Ru", "Ru", "Ru", "Ru", "Ru", "Ru", "Ru"], "cell": [[5.408, 0.0, 0.0], [2.704, 4.683465, 0.0], [-1.352, 0.780578, 12.786]], "positions": [[3.4e-05, -2e-05, 0.042559], [6.760016, 3.902878, 2.158645], [1.352034, 2.341713, 0.042559], [5.408016, 1.561146, 2.158645], [2.704034, -2e-05, 0.042559], [4.056016, 3.902878, 2.158645], [4.056034, 2.341713, 0.042559], [2.704016, 1.561146, 2.158645], [2.704011, 4.683459, 4.260442], [1.351989, 3.902894, 6.394558], [1.352011, 2.341726, 4.260442], [-1.1e-05, 1.561162, 6.394558], [5.408011, 4.683459, 4.260442], [4.055989, 3.902894, 6.394558], [4.056011, 2.341726, 4.260442], [2.703989, 1.561162, 6.394558], [2.703984, 4.683475, 8.496355], [1.351966, 3.902908, 10.612441], [1.351984, 2.341742, 8.496355], [-3.4e-05, 1.561175, 10.612441], [5.407984, 4.683475, 8.496355], [4.055966, 3.902908, 10.612441], [4.055984, 2.341742, 8.496355], [2.703966, 1.561175, 10.612441]]}}, {"cell": "close-packed stack, one Sc, with no fault", "k_mesh": [17, 17, 6], "energy_eV": -137627.17196729642, "stress_GPa": [[0.6679, -0.0, -0.0], [-0.0, 0.6679, 0.0], [-0.0, 0.0, -1.8226]], "total_site_moment_bohr_magnetons": 0.0, "start_made_by": "the ideal lattice", "start_angstrom": {"symbols": ["Sc", "Ru", "Ru", "Ru", "Ru", "Ru", "Ru", "Ru", "Ru", "Ru", "Ru", "Ru", "Ru", "Ru", "Ru", "Ru", "Ru", "Ru", "Ru", "Ru", "Ru", "Ru", "Ru", "Ru"], "cell": [[5.434, 0.0, 0.0], [2.717, 4.705982, 0.0], [0.0, 0.0, 12.849]], "positions": [[0.0, 0.0, 0.0], [6.7925, 3.921652, 2.1415], [1.3585, 2.352991, 0.0], [5.434, 1.568661, 2.1415], [2.717, 0.0, 0.0], [4.0755, 3.921652, 2.1415], [4.0755, 2.352991, 0.0], [2.717, 1.568661, 2.1415], [0.0, 0.0, 4.283], [6.7925, 3.921652, 6.4245], [1.3585, 2.352991, 4.283], [5.434, 1.568661, 6.4245], [2.717, 0.0, 4.283], [4.0755, 3.921652, 6.4245], [4.0755, 2.352991, 4.283], [2.717, 1.568661, 6.4245], [0.0, 0.0, 8.566], [6.7925, 3.921652, 10.7075], [1.3585, 2.352991, 8.566], [5.434, 1.568661, 10.7075], [2.717, 0.0, 8.566], [4.0755, 3.921652, 10.7075], [4.0755, 2.352991, 8.566], [2.717, 1.568661, 10.7075]]}, "relaxed_by_dft_angstrom": {"symbols": ["Sc", "Ru", "Ru", "Ru", "Ru", "Ru", "Ru", "Ru", "Ru", "Ru", "Ru", "Ru", "Ru", "Ru", "Ru", "Ru", "Ru", "Ru", "Ru", "Ru", "Ru", "Ru", "Ru", "Ru"], "cell": [[5.434, 0.0, 0.0], [2.717, 4.705982, 0.0], [0.0, 0.0, 12.849]], "positions": [[-0.0, 0.0, -0.0], [6.770044, 3.908687, 2.217104], [1.366563, 2.348336, 0.0], [5.434, 1.59459, 2.217104], [2.717, 0.00931, -0.0], [4.097956, 3.908687, 2.217104], [4.067437, 2.348336, 0.0], [2.717, 1.568661, 2.111881], [-0.0, 0.0, 4.28993], [6.796669, 3.924059, 6.4245], [1.375615, 2.34311, 4.311961], [5.434, 1.563847, 6.4245], [2.717, 0.019763, 4.311961], [4.071331, 3.924059, 6.4245], [4.058385, 2.34311, 4.311961], [2.717, 1.568661, 6.4245], [-0.0, 0.0, 8.55907], [6.770044, 3.908687, 10.631896], [1.375615, 2.34311, 8.537039], [5.434, 1.59459, 10.631896], [2.717, 0.019763, 8.537039], [4.097956, 3.908687, 10.631896], [4.058385, 2.34311, 8.537039], [2.717, 1.568661, 10.737119]]}}, {"cell": "close-packed stack, one Sc in layer 1 from a fault", "k_mesh": [17, 17, 6], "energy_eV": -137626.54029601437, "stress_GPa": [[0.9191, 0.0135, 0.0331], [0.0135, 0.9347, -0.0191], [0.0331, -0.0191, -5.3092]], "total_site_moment_bohr_magnetons": 0.0, "start_made_by": "the ideal lattice", "start_angstrom": {"symbols": ["Sc", "Ru", "Ru", "Ru", "Ru", "Ru", "Ru", "Ru", "Ru", "Ru", "Ru", "Ru", "Ru", "Ru", "Ru", "Ru", "Ru", "Ru", "Ru", "Ru", "Ru", "Ru", "Ru", "Ru"], "cell": [[5.434, 0.0, 0.0], [2.717, 4.705982, 0.0], [-1.3585, 0.78433, 12.849]], "positions": [[0.0, 0.0, 0.0], [6.7925, 3.921652, 2.1415], [1.3585, 2.352991, 0.0], [5.434, 1.568661, 2.1415], [2.717, 0.0, 0.0], [4.0755, 3.921652, 2.1415], [4.0755, 2.352991, 0.0], [2.717, 1.568661, 2.1415], [2.717, 4.705982, 4.283], [1.3585, 3.921652, 6.4245], [1.3585, 2.352991, 4.283], [0.0, 1.568661, 6.4245], [5.434, 4.705982, 4.283], [4.0755, 3.921652, 6.4245], [4.0755, 2.352991, 4.283], [2.717, 1.568661, 6.4245], [2.717, 4.705982, 8.566], [1.3585, 3.921652, 10.7075], [1.3585, 2.352991, 8.566], [-0.0, 1.568661, 10.7075], [5.434, 4.705982, 8.566], [4.0755, 3.921652, 10.7075], [4.0755, 2.352991, 8.566], [2.717, 1.568661, 10.7075]]}, "relaxed_by_dft_angstrom": {"symbols": ["Sc", "Ru", "Ru", "Ru", "Ru", "Ru", "Ru", "Ru", "Ru", "Ru", "Ru", "Ru", "Ru", "Ru", "Ru", "Ru", "Ru", "Ru", "Ru", "Ru", "Ru", "Ru", "Ru", "Ru"], "cell": [[5.434, 0.0, 0.0], [2.717, 4.705982, 0.0], [-1.3585, 0.78433, 12.849]], "positions": [[-0.005168, 0.002984, -0.019242], [6.78208, 3.914604, 2.236945], [1.344495, 2.361077, 0.045626], [5.434894, 1.581209, 2.236945], [2.711825, -0.020756, 0.046882], [4.085896, 3.91565, 2.234304], [4.090888, 2.367851, 0.046882], [2.718526, 1.56778, 2.135414], [2.718204, 4.705287, 4.289087], [1.36008, 3.929352, 6.431857], [1.368256, 2.347359, 4.319901], [-0.005878, 1.563442, 6.431857], [5.433101, 4.716511, 4.309925], [4.075977, 3.921376, 6.43898], [4.065933, 2.348505, 4.309925], [2.723851, 1.564705, 6.406095], [2.723191, 4.702408, 8.516592], [1.354672, 3.854226, 10.598347], [1.358513, 2.352984, 8.504628], [0.056478, 1.605688, 10.598347], [5.428938, 4.70452, 8.529428], [4.0848, 3.916282, 10.720242], [4.074236, 2.358106, 8.529428], [2.658213, 1.602601, 10.591605]]}}, {"cell": "close-packed stack, one Sc in layer 2 from a fault", "k_mesh": [17, 17, 6], "energy_eV": -137626.27778058872, "stress_GPa": [[1.085, -0.0741, -0.0601], [-0.0741, 0.9994, 0.0347], [-0.0601, 0.0347, -5.5771]], "total_site_moment_bohr_magnetons": 0.0, "start_made_by": "the ideal lattice", "start_angstrom": {"symbols": ["Ru", "Sc", "Ru", "Ru", "Ru", "Ru", "Ru", "Ru", "Ru", "Ru", "Ru", "Ru", "Ru", "Ru", "Ru", "Ru", "Ru", "Ru", "Ru", "Ru", "Ru", "Ru", "Ru", "Ru"], "cell": [[5.434, 0.0, 0.0], [2.717, 4.705982, 0.0], [-1.3585, 0.78433, 12.849]], "positions": [[0.0, 0.0, 0.0], [6.7925, 3.921652, 2.1415], [1.3585, 2.352991, 0.0], [5.434, 1.568661, 2.1415], [2.717, 0.0, 0.0], [4.0755, 3.921652, 2.1415], [4.0755, 2.352991, 0.0], [2.717, 1.568661, 2.1415], [2.717, 4.705982, 4.283], [1.3585, 3.921652, 6.4245], [1.3585, 2.352991, 4.283], [0.0, 1.568661, 6.4245], [5.434, 4.705982, 4.283], [4.0755, 3.921652, 6.4245], [4.0755, 2.352991, 4.283], [2.717, 1.568661, 6.4245], [2.717, 4.705982, 8.566], [1.3585, 3.921652, 10.7075], [1.3585, 2.352991, 8.566], [-0.0, 1.568661, 10.7075], [5.434, 4.705982, 8.566], [4.0755, 3.921652, 10.7075], [4.0755, 2.352991, 8.566], [2.717, 1.568661, 10.7075]]}, "relaxed_by_dft_angstrom": {"symbols": ["Ru", "Sc", "Ru", "Ru", "Ru", "Ru", "Ru", "Ru", "Ru", "Ru", "Ru", "Ru", "Ru", "Ru", "Ru", "Ru", "Ru", "Ru", "Ru", "Ru", "Ru", "Ru", "Ru", "Ru"], "cell": [[5.434, 0.0, 0.0], [2.717, 4.705982, 0.0], [-1.3585, 0.78433, 12.849]], "positions": [[0.056987, 0.045316, -0.048452], [6.795364, 3.919998, 2.131993], [1.347749, 2.280981, -0.048452], [5.426556, 1.572959, 2.174417], [2.651431, 0.037857, -0.0475], [4.077312, 3.909864, 2.174848], [4.085973, 2.346945, 0.092656], [2.728115, 1.572986, 2.174848], [2.738106, 4.717668, 4.352483], [1.360206, 3.920667, 6.412942], [1.358933, 2.32887, 4.352483], [-0.013852, 1.576659, 6.460403], [5.415204, 4.716834, 4.356296], [4.076835, 3.905308, 6.455554], [4.076892, 2.352187, 4.267241], [2.731822, 1.575677, 6.455554], [2.711942, 4.699388, 8.533419], [1.334802, 3.935334, 10.637597], [1.361681, 2.360668, 8.533419], [0.010666, 1.562503, 10.671629], [5.435245, 4.705263, 8.54794], [4.097651, 3.947671, 10.662031], [4.07084, 2.355681, 8.524622], [2.705543, 1.536468, 10.662031]]}}, {"cell": "close-packed stack, one Sc in layer 3 from a fault", "k_mesh": [17, 17, 6], "energy_eV": -137626.06740908205, "stress_GPa": [[1.5663, -0.0171, 0.0584], [-0.0171, 1.5466, -0.0337], [0.0584, -0.0337, -6.1371]], "total_site_moment_bohr_magnetons": 0.0, "start_made_by": "the ideal lattice", "start_angstrom": {"symbols": ["Ru", "Ru", "Ru", "Ru", "Ru", "Ru", "Ru", "Ru", "Sc", "Ru", "Ru", "Ru", "Ru", "Ru", "Ru", "Ru", "Ru", "Ru", "Ru", "Ru", "Ru", "Ru", "Ru", "Ru"], "cell": [[5.434, 0.0, 0.0], [2.717, 4.705982, 0.0], [-1.3585, 0.78433, 12.849]], "positions": [[0.0, 0.0, 0.0], [6.7925, 3.921652, 2.1415], [1.3585, 2.352991, 0.0], [5.434, 1.568661, 2.1415], [2.717, 0.0, 0.0], [4.0755, 3.921652, 2.1415], [4.0755, 2.352991, 0.0], [2.717, 1.568661, 2.1415], [2.717, 4.705982, 4.283], [1.3585, 3.921652, 6.4245], [1.3585, 2.352991, 4.283], [0.0, 1.568661, 6.4245], [5.434, 4.705982, 4.283], [4.0755, 3.921652, 6.4245], [4.0755, 2.352991, 4.283], [2.717, 1.568661, 6.4245], [2.717, 4.705982, 8.566], [1.3585, 3.921652, 10.7075], [1.3585, 2.352991, 8.566], [-0.0, 1.568661, 10.7075], [5.434, 4.705982, 8.566], [4.0755, 3.921652, 10.7075], [4.0755, 2.352991, 8.566], [2.717, 1.568661, 10.7075]]}, "relaxed_by_dft_angstrom": {"symbols": ["Ru", "Ru", "Ru", "Ru", "Ru", "Ru", "Ru", "Ru", "Sc", "Ru", "Ru", "Ru", "Ru", "Ru", "Ru", "Ru", "Ru", "Ru", "Ru", "Ru", "Ru", "Ru", "Ru", "Ru"], "cell": [[5.434, 0.0, 0.0], [2.717, 4.705982, 0.0], [-1.3585, 0.78433, 12.849]], "positions": [[0.012407, -0.007163, 0.05707], [6.776654, 3.914589, 2.102147], [1.346543, 2.359895, 0.005082], [5.432194, 1.585916, 2.102147], [2.704376, -0.016602, 0.008276], [4.093404, 3.911315, 2.101913], [4.083566, 2.372226, 0.008276], [2.718177, 1.567981, 2.196199], [2.717093, 4.705929, 4.287128], [1.338791, 3.911603, 6.498063], [1.364818, 2.349344, 4.276815], [-0.001152, 1.590754, 6.498063], [5.433892, 4.714171, 4.278645], [4.09469, 3.910573, 6.500491], [4.068354, 2.34899, 4.278645], [2.718543, 1.56777, 6.398454], [2.716076, 4.706516, 8.544568], [1.342757, 3.886139, 10.666917], [1.373872, 2.344116, 8.564111], [0.022883, 1.600051, 10.666917], [5.435032, 4.724713, 8.561478], [4.09477, 3.910526, 10.679714], [4.059795, 2.342732, 8.561478], [2.694468, 1.581669, 10.647403]]}}], "run_times": ["r²SCAN lattice constants in the DFT code (2 atoms): 54 s on 16 vCPUs (Intel Xeon).", "r²SCAN equation of state in the DFT code (2 atoms): 19 s on 16 vCPUs (AMD EPYC).", "vibrations with the learned potential PET-OMat (96 atoms): 56 s on 16 vCPUs (AMD EPYC).", "search for sites, and vibrations, with the learned potential PET-OMat (96 atoms): 91 s on 16 vCPUs (AMD EPYC).", "r²SCAN relaxation, 4 runs (24 to 96 atoms): 39 to 258 s each on 16 vCPUs (AMD EPYC, Intel Xeon).", "r²SCAN relaxation, 4 runs (24 atoms): 171 to 1,012 s each on 60 vCPUs (AMD EPYC, Intel Xeon).", "search for states of lower symmetry with the learned potential PET-OMat (24 atoms): 22 s on 16 vCPUs (AMD EPYC)."]}